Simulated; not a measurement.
{"formula": "La5Mg", "space_group": "P4/mmm", "property": "Bader charges", "method": {"name": "r²SCAN, with Bader's analysis of the density", "program": "our DFT code", "known_error": "In our tests on over 100 crystals, our DFT code's and VASP's mean charges of an element differed by 0.01 e in the median, and by about 0.3 e at most, in perchlorates, where our DFT code's match a calculation with all the electrons."}, "notes": ["Sites are numbered by element in the order of the structure's list, and are given only where an element's atoms differ by 0.05 e or more.", "A Bader charge is not an oxidation state: in a salt it's usually smaller, and in an alloy it also counts how the atoms share the space.", "Our own script averages the atoms' charges, and gives any maximum of the density on a bond between two like atoms of a non-metal or metalloid to those atoms.", "The remaining notes are on the crystal's structure and ground state.", "r²SCAN can give a metal moments that are too large, or that the real one lacks, and can choose the wrong order."], "caution": "Some of these results are doubtful; see the notes after them.", "values": {"mean_charges_e": null}, "structure": {"cell": {"a": 3.835, "c": 14.832}, "sites": [["La", "1a", 0, 0, 0], ["La", "2g", 0, 0, 0.3538], ["La", "2h", 0.5, 0.5, 0.177], ["Mg", "1d", 0.5, 0.5, 0.5]], "relaxed_in": "r²SCAN", "starting_structure": "a calculated one from the Alexandria database"}, "ground_state": {"method": "r²SCAN", "program": "our DFT code", "energy_above_hull_meV_per_atom": 1, "magnetic_order": "antiferromagnetic"}, "notes_on_the_results": {"notes": ["A run for this analysis departs from the ground state's: the energy differs by over 25 meV per atom and a moment differs by 0.30 μB. So one of the two isn't converged, or they are in different states. For that reason its figures, which follow, don't count as the crystal's values.", "Bader charges, in e, as each element's mean: La +0.12 and Mg −0.60.", "Where an element's atoms differ, their charges by site are: La1 +0.02, La2 +0.30 and La3 −0.01.", "The atoms' regions have mean volumes, in Å³, of: La 37.5 and Mg 30.6."]}, "run_times": {"this_property": ["Our DFT code, r²SCAN single point with Bader charges, 2 runs (6 atoms, 392 k-points, spin-polarised): 3.2 to 4.0 min each on 4 vCPUs (Intel Xeon)."]}}